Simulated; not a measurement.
{"formula": "HgIn2Te4", "space_group": "I-42m", "property": "the elastic constants, and the bulk, shear and Young's moduli", "method": {"name": "small strains, starting from the crystal as relaxed in vdW-DF2", "program": "VASP 6.6.1", "run_in": "vdW-DF2", "as_run": ["VASP strained the relaxed crystal, in vdW-DF2."], "in_general": "The cell is strained slightly along each independent direction, its atoms are relaxed, and the elastic constants are read from the stresses, in the ground state's own method and magnetic order. The moduli are Hill's means for a dense polycrystal at 0 K. They say how a perfect crystal gives at first, and nothing of when it yields or breaks. Our DFT code, VASP or ABINIT gives the forces and stresses, and our own scripts fit the constants to them. Outside our DFT code they also relax the atoms, and they correct VASP's stress for its cutoff.", "caveats": ["Two orderings of Hg and In have been reported. This is the one in I-42m, and the one in I-4 is calculated apart."]}, "notes": ["VASP strained the relaxed crystal, in vdW-DF2."], "values": {"bulk_modulus_in_GPa": 21, "shear_modulus_in_GPa": 10, "Young's_modulus_in_GPa": 27}, "structure": {"cell": {"a": 6.514, "c": 13.321}, "sites": [["Hg", "2a", 0, 0, 0], ["In", "4d", 0, 0.5, 0.25], ["Te", "8i", 0.2814, 0.2814, 0.1148]], "relaxed_in": "vdW-DF2", "starting_structure": "a guess, made by ordering Hg and In as in a defect stannite, in the cell of an entry of the Crystallography Open Database"}, "notes_on_the_results": {"notes": ["Elastic constants in GPa (atoms relaxed under strains of about 2%, x along a and y in the plane of a and b): C₁₁ = 30.8, C₁₂ = 20.4, C₁₃ = 15.6, C₃₃ = 28.3, C₄₄ = 12.9, C₆₆ = 18.4.", "A polycrystal, by Hill's mean: bulk modulus 21.3 GPa, shear modulus 10.4 GPa, Young's modulus 26.8 GPa, Poisson's ratio 0.29."]}, "run_times": {"this_calculation": ["The learned potential PET-OMat, finite-difference Hessian to precondition DFT's relaxation, 4 runs (7 atoms): 11 to 12 s each on 4 vCPUs (AMD EPYC), summing to 45 s.", "VASP, vdW-DF2 relaxation in a fixed cell for the elastic constants, 4 runs (7 atoms, 11×11×11 k-mesh): from 13 min (4 steps) to 54 min (5 steps) on 16 vCPUs (AMD EPYC), summing to 2.0 h.", "Together these used 32 vCPU-hours."]}}